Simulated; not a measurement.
{"formula": "La2Ni4IrGe3", "space_group": "P-4m2", "property": "magnetic ground state among collinear orders", "method": {"name": "r²SCAN", "program": "dft", "known_error": "On metals of V to Ni other than oxides and halides in our tests, it told rightly whether a magnet has a net moment or is an antiferromagnet in 82 of 96, made strong magnets' net moments 14% too large on average, and gave moments to 13 of 22 that have no magnetic order. Its competing phases and elements may have used any of our builds. Put on one zero, their energies agreed within 0.13 meV per atom in nine of ten, but about one magnetic run in fifty ended in another state."}, "notes": ["The moments are spins alone, and a site's is that within a sphere whose radius is about 0.4 of its atom's shortest bond.", "A label such as Ni3 counts that element's sites, in the structure's order.", "The values with spin–orbit coupling rest on a further run, with no atom moved and the spins started along c. All the others leave it out.", "Moments that are too large can reverse the polarisation's sign, as they do in iron.", "In our tests r²SCAN made most magnetic metals' net moments too large, a few by over half. A weak moment can be several times too large, and even a large one may not be real."], "caution": "Some of these results are doubtful; see the notes after them.", "structure": {"cell": {"a": 4.154, "c": 9.881}, "sites": [["La", "2g", 0, 0.5, 0.2511], ["Ni", "1a", 0, 0, 0], ["Ni", "1b", 0.5, 0.5, 0], ["Ni", "2g", 0, 0.5, 0.6321], ["Ir", "1c", 0.5, 0.5, 0.5], ["Ge", "1d", 0, 0, 0.5], ["Ge", "2g", 0, 0.5, 0.8789]], "relaxed_in": "r²SCAN", "starting_structure": "a calculated one from the Alexandria database"}, "values": {"magnetic_order": "ferromagnetic", "kind_of_order_is_decided_in_this_method": false, "net_moment_μB_per_formula_unit": 0.77, "magnetisation_T": 0.053, "site_moments_μB": {"Ni3": 0.28, "Ir": 0.29}, "spin_polarisation_at_fermi_level_percent": -17, "with_spin_orbit": {"sizes_of_spin_moments_μB": {"Ni": {"from": 0.01, "to": 0.26}, "Ir": 0.3}, "net_spin_moment_μB_per_formula_unit": 0.82}, "without_it_on_the_same_k_points": {"sizes_of_spin_moments_μB": {"Ni": {"from": 0.02, "to": 0.35}, "Ir": 0.41}, "net_spin_moment_μB_per_formula_unit": 1.12}, "list_of_orders": [{"order": "parallel spins", "energy_meV_per_magnetic_atom": 0}, {"order": "spins opposed in all of the Ni3–Ni3 pairs at 7.84 Å", "energy_meV_per_magnetic_atom": 0.6}, {"order": "no moments", "energy_meV_per_magnetic_atom": 0.7}]}, "ground_state": {"method": "r²SCAN", "program": "dft", "energy_above_hull_meV_per_atom": 78}, "notes_on_the_results": {"notes": ["By their coarse meshes of k-points, the list's energies can be several meV off.", "The polarisation is averaged over about 0.1 eV, and is negative since it favours the minority spin.", "The magnetic order is undecided, since the lowest states are too close to rank with confidence. One of them has opposed spins and no net moment, and the values are for another. DFT often gives a metal weak moments that the real one lacks, so this one's may not be real.", "This is the lowest state found from eight collinear starts. The list's distances and energies, per magnetic atom, are from rougher runs with fewer k-points, on the structure relaxed from parallel spins. With the full k-points, and relaxed only where that promised a gain, the best other state lies within 0.1 meV per magnetic atom of it. The atoms that count as magnetic here are half of the Ni and all of the Ir.", "Its states at the Fermi level have no value with spin–orbit coupling, since the ground state and the further runs with it and without it don't all have the same net moment, which may or may not be the coupling's doing."]}}